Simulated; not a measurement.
{"formula": "InSb3Se6", "space_group": "P2_1/m", "property": "band gap under pressure", "method": {"name": "r²SCAN+rVV10, from cells of slightly less and more volume with the shape and atoms relaxed, at 0 K", "program": "dft", "known_error": "In our tests of r²SCAN on nine mostly stiff crystals without moments, the gap's dE/d ln V was on average 1.0 eV from the measured one and its dE/dP 7 meV per GPa, though a soft crystal's error per GPa can be many times that."}, "notes": ["Its molecules, chains or layers are only weakly bound to one another, so the modulus, and any slope per GPa, is rough.", "The slopes leave out spin–orbit coupling, which can change them."], "caution": "Some of these results are doubtful; see the notes after them.", "structure": {"cell": {"a": 9.44, "b": 3.988, "c": 14.643, "beta": 89.5}, "sites": [["In", "2e", 0.1462, 0.25, 0.4466], ["Sb", "2e", 0.3278, 0.25, 0.9621], ["Sb", "2e", 0.5105, 0.25, 0.6373], ["Sb", "2e", 0.9738, 0.25, 0.2013], ["Se", "2e", 0.0237, 0.25, 0.6136], ["Se", "2e", -0.038, 0.25, -0.0893], ["Se", "2e", 0.3213, 0.25, 0.2976], ["Se", "2e", 0.5911, 0.25, 0.9097], ["Se", "2e", 0.6615, 0.25, 0.4854], ["Se", "2e", 0.6984, 0.25, 0.1831]], "relaxed_in": "r²SCAN+rVV10", "starting_structure": "a calculated one from the Alexandria database"}, "values": {"gap_slope_with_pressure_meV_per_GPa": 7.3, "gap_slope_with_log_volume_eV": -0.18, "least_direct_gap_slope_with_log_volume_eV": -0.18, "hydrostatic_bulk_modulus_GPa": 25.1}, "ground_state": {"method": "r²SCAN+rVV10", "program": "dft", "energy_above_hull_meV_per_atom": 12, "band_gap_eV": 0.38, "band_gap_with_spin_orbit_eV": 0.34, "magnetic_order": "none"}, "notes_on_the_results": {"notes": ["With 1% less and more volume (steps of 0.01 in ln V), and the shape and atoms relaxed, the pressure changes by +0.26 and −0.24 GPa, which is a bulk modulus of 25.1 GPa. Each 1% of volume changes a by 0.34%, b by 0.09% and c by 0.57%, and the angles too.", "The r²SCAN+rVV10 gap changes by +2 meV when squeezed and by −2 meV when stretched, so dE/d ln V is −0.18 eV and dE/dP is 7.3 meV per GPa.", "The gap stays direct, so the least direct gap has nearly the same slope.", "A slope of under 1 eV in the volume is within the method's error, so even its sign is unsure.", "The remaining notes are on the crystal's structure and ground state.", "The crystal's relaxation moved far from the starting structure.", "The ground state's band edges weren't searched for again with spin–orbit coupling, so its gap with that may be too wide.", "In r²SCAN+rVV10, a gap as narrow as this crystal's is often half the real one, or less."]}, "run_times": {"this_property": ["r²SCAN+rVV10 relaxation in a fixed cell, 7 runs (20 atoms, 72 k-points): from 20 s (1 step) to 61 s (6 steps) on 16 vCPUs (AMD EPYC), summing to 4.9 min.", "r²SCAN+rVV10 single point with band energies, 3 runs (20 atoms, 48 k-points): from 21 s (bands at 45 k-points) to 30 s (bands at 51 k-points) on 16 vCPUs (AMD EPYC), summing to 78 s.", "Together these used 1.7 vCPU-hours."]}}